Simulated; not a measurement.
{"formula": "Co5GaAl4", "space_group": "P4/mmm", "property": "magnetocrystalline anisotropy and orbital moments", "method": {"name": "r²SCAN with spin–orbit coupling, in the projected form, by second variation, summed by tetrahedra", "program": "dft", "known_error": "On 20 ferromagnetic metals in our tests, given their measured structures and orders, it had the measured easy direction for 16 and the anisotropy constant within a factor of two for 10, but another order can reverse its sign. r²SCAN has no unique form for spins that can tilt. On 60 random magnets with small cells, in the DFT code but with smearing, older PAW data and coarser k-meshes, the spin–orbit part in its multicollinear form, which we trust less, differed from the projected form's by a median of 21%, and had the other sign for 6. In the projected form, second variation came within 10% of self-consistent runs for 56 of the 58 of those that had both."}, "notes": ["The anisotropy is for 0 K, and includes the dipolar energy. We haven't tested the orbital moments against measurements.", "The remaining notes are on the crystal's structure and ground state.", "r²SCAN can give a metal moments that are too large, or that the real one lacks, and can choose the wrong order."], "caution": "The crystal's structure or ground state is in some doubt; see the notes after the results.", "structure": {"cell": {"a": 2.854, "c": 14.05}, "sites": [["Co", "1a", 0, 0, 0], ["Co", "2g", 0, 0, 0.1997], ["Co", "2g", 0, 0, 0.3998], ["Ga", "1d", 0.5, 0.5, 0.5], ["Al", "2h", 0.5, 0.5, 0.0998], ["Al", "2h", 0.5, 0.5, 0.299]], "relaxed_in": "r²SCAN", "starting_structure": "a calculated one from the Open Quantum Materials Database"}, "values": {"anisotropy_constant_MJ_per_m3": 0.13, "anisotropy_energy_meV_per_magnetic_atom": 0.018, "easy_axis": "a", "direction_is_clear_of_the_k_point_error": true, "orbital_moments_μB": {"spins along a": {"Co1": 0.022, "Co2": 0.021, "Co3": 0.027}, "spins along b": {"Co1": 0.029, "Co2": 0.029, "Co3": 0.034}}}, "ground_state": {"method": "r²SCAN", "program": "dft", "energy_above_hull_meV_per_atom": 0, "magnetic_order": "antiferromagnetic"}, "notes_on_the_results": {"notes": ["In the calculated order, spins are opposed in all of the Co1–Co2 pairs at 2.81 Å and in all of the Co2–Co3 pairs at 2.81 Å. An element's sites are numbered as they come in the structure. The real crystal's pattern can be another.", "Spin–orbit coupling is added to the collinear state by second variation. In r²SCAN the spin moments within atomic spheres are Co1 ±0.66, Co2 ±0.65, Co3 ±0.73 μB.", "The easiest direction is a. Spins along b cost 0.0184 meV per magnetic atom more, and along c, the hardest, 0.0185. The barrier between the first two is K = 0.129 MJ/m³, to within about 0.005 from the k-points and how they are summed. The order has less symmetry than the crystal, and this is for the domain whose spins are reversed by the shortest step along b and kept by that along a.", "In meV per magnetic atom, the energy along b less that along a is made of +0.0159 from spin–orbit coupling in second variation with smearing, −0.0008 from removing the smearing and +0.0033 from the dipolar fields between the atoms (without a sample's shape). Half the change in each element's spin–orbit energy is Co +0.0162, Ga −0.0004, Al +0.0001. That splits what two elements cause together equally between them, and would add up to the first part if second order were exact.", "Orbital moments are means over a site's atoms, projected on orthogonalised (Löwdin) atomic orbitals, in second variation, and positive where parallel to the atom's spin.", "The dipolar part is summed over the spin density of the run without spin–orbit coupling. It leaves out each atom's field on itself, taking an atom to be all the points that lie nearest to it. With touching spheres as the atoms, it would be +0.0026 meV per magnetic atom, in place of +0.0033.", "In its projected form, r²SCAN sees the spin density only along the direction that is being tested, so a tilt of the spins away from that direction has no exchange field.", "The finest k-mesh has 1,440 points. The directions' energies are summed on it by tetrahedra, which have no smearing but converge more slowly with the k-mesh. The density, the spin and orbital moments and the elements' shares have a Gaussian smearing of 0.1 eV. The PAW data and the cutoff, of 561 eV, are the defaults of the DFT code.", "The remaining notes are on the crystal's structure and ground state.", "In its magnetic order, a distortion strains the crystal by up to 1.5%, which is averaged out in the structure that is given."]}, "run_times": {"this_property": ["r²SCAN single point (20 atoms, 180 k-points, spin-polarised): 25 s on 8 vCPUs (Intel Xeon).", "NumPy and SciPy, dipolar sum over the spin density: 8 s on 8 vCPUs (Intel Xeon).", "r²SCAN single point with force-theorem magnetic anisotropy, continued from the converged state, 2 runs (20 atoms, 180 k-points, spin-polarised): 1.7 min and 6.0 min (1,440-point k-mesh for the non-self-consistent bands) on 8 vCPUs (Intel Xeon).", "Together these used 66 vCPU-minutes."]}}